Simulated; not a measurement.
{"formula": "MnIrPt6", "space_group": "C2/m", "property": "altermagnetism and spin splitting", "method": {"name": "r²SCAN", "program": "dft", "known_error": "Its classing of a given order agreed with a second analysis for all 137 antiferromagnets in our tests, so it is as sure as the calculated order and structure."}, "notes": ["The values leave out spin–orbit coupling.", "The remaining notes are on the crystal's structure and ground state.", "r²SCAN can give a metal moments that are too large, or that the real one lacks, and can choose the wrong order."], "values": {"is_altermagnet": false, "largest_spin_moment_within_a_sphere_μB": 4.01}, "structure": {"cell": {"a": 8.771, "b": 3.914, "c": 7.814, "beta": 116.55}, "sites": [["Mn", "2a", 0, 0, 0], ["Ir", "2c", 0, 0, 0.5], ["Pt", "4i", 0.2488, 0, 0.3739], ["Pt", "4i", 0.2484, 0, 0.8747], ["Pt", "4i", 0.4996, 0, 0.2473]], "relaxed_in": "r²SCAN", "starting_structure": "a calculated one from the Alexandria database"}, "ground_state": {"method": "r²SCAN", "program": "dft", "energy_above_hull_meV_per_atom": 80, "magnetic_order": "antiferromagnetic"}, "notes_on_the_results": {"notes": ["In the calculated order, spins are parallel out to 3.91 Å, and opposed in all of the Mn–Mn pairs at 4.80 Å. The real crystal's pattern can be another.", "It isn't an altermagnet, since a translation takes one spin's atoms to the other's, which makes the two spins' bands the same at every k-point. None of the orders that were searched is one."]}}